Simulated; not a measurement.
{"formula": "Mn3GeS7", "space_group": "P1", "property": "band gap and magnetic moments under pressure", "method": {"name": "r²SCAN+rVV10, from cells of slightly less and more volume with the shape and atoms relaxed, at 0 K", "program": "dft", "known_error": "In our tests of r²SCAN on nine mostly stiff crystals without moments, the gap's dE/d ln V was on average 1.0 eV from the measured one and its dE/dP 7 meV per GPa, though a soft crystal's error per GPa can be many times that, and those tests say nothing of a magnet's slopes."}, "notes": ["Its molecules, chains or layers are only weakly bound to one another, so the modulus, and any slope per GPa, is rough.", "The remaining notes are on the crystal's structure and ground state.", "Without a U, the gap in r²SCAN+rVV10 of a compound with moments on an open d shell can be several times too narrow.", "r²SCAN+rVV10 can choose the wrong magnetic order, or give one to a crystal that really has none."], "caution": "Some of these results are doubtful; see the notes after them.", "structure": {"cell": {"a": 5.893, "b": 6.864, "c": 6.509, "alpha": 106.5, "beta": 114.46, "gamma": 91.04}, "sites": [["Mn", "1a", 0, 0, 0], ["Mn", "1a", 0.0326, 0.5088, 0.0072], ["Mn", "1a", 0.5422, 0.7339, 0.9796], ["Ge", "1a", 0.5296, 0.2664, 0.9538], ["S", "1a", 0.0935, 0.1922, 0.7883], ["S", "1a", 0.1045, 0.7062, 0.7965], ["S", "1a", 0.4721, 0.5678, 0.2245], ["S", "1a", 0.5545, 0.9328, 0.7528], ["S", "1a", 0.6017, 0.4218, 0.7224], ["S", "1a", 0.978, 0.8195, 0.2439], ["S", "1a", 0.9555, 0.316, 0.2356]], "relaxed_in": "r²SCAN+rVV10", "starting_structure": "a calculated one from the Alexandria database"}, "values": {"gap_slope_with_pressure_meV_per_GPa": -58.7, "gap_slope_with_log_volume_eV": 1.35, "least_direct_gap_slope_with_log_volume_eV": 0.92, "log_moment_slope_with_log_volume": 0.18, "hydrostatic_bulk_modulus_GPa": 23.0}, "ground_state": {"method": "r²SCAN+rVV10", "program": "dft", "energy_above_hull_meV_per_atom": 109, "band_gap_eV": 0.49, "magnetic_order": "antiferromagnetic"}, "notes_on_the_results": {"notes": ["With 2% less and more volume (steps of 0.02 in ln V), and the shape and atoms relaxed, in the same magnetic order, the pressure changes by +0.50 and −0.42 GPa, which is a bulk modulus of 23.0 GPa. Each 1% of volume changes a by 0.11%, b by 0.08% and c by 0.62%, and the angles too.", "The r²SCAN+rVV10 gap changes by −28 meV when squeezed and by +26 meV when stretched, so dE/d ln V is 1.35 eV and dE/dP is −58.7 meV per GPa.", "The least direct gap changes by −18 meV when squeezed and by +19 meV when stretched, so its dE/d ln V is 0.92 eV and its dE/dP is −40.0 meV per GPa.", "The integral of the spin density's size, which is 1.11 μB per atom, changes by −0.37% when squeezed and by +0.34% when stretched, so d ln m/d ln V is 0.18.", "A slope of under 1 eV in the volume is within the method's error, so even its sign is unsure."]}, "run_times": {"this_property": ["r²SCAN+rVV10 relaxation in a fixed cell, 9 runs (22 atoms, 100 k-points, spin-polarised): from 39 s (1 step) to 1.8 min (5 steps) on 16 vCPUs (AMD EPYC), summing to 12 min.", "r²SCAN+rVV10 single point with band energies, 3 runs (22 atoms, 100 k-points, bands at 79 k-points, spin-polarised): 61 to 83 s each on 16 vCPUs (AMD EPYC), summing to 3.5 min.", "Together these used 4.2 vCPU-hours."]}}